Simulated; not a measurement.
{"formula": "LaRh2Al5", "space_group": "Immm", "property": "orbital make-up of the electronic states", "method": {"name": "r²SCAN, with Löwdin's projections of the states", "program": "our DFT code", "known_error": "In our tests on 61 crystals, our DFT code and VASP agreed within 0.05 eV on a centre and 1 point on a share nine times in ten, but another choice of orbitals often changes a share by 10 to 60% of itself, and typically moves a centre by 0.1 eV, or by 0.3 for an early metal's d and 0.7 for a metal's p."}, "notes": ["Our DFT code projects the states on free atoms' orbitals, made orthogonal by Löwdin's method, and our own script averages over energy, so counts and shares are approximate.", "A shell's centre is the mean energy of the middle 80% of its filled states, over all its element's atoms, and its marks are the means around their 10% and 90% points. Its count includes its share of the bonds, so a formally empty shell has one too.", "Energies are from the Fermi level, and states are counted down to −12 eV, or −17 for La 5d and Al 3p. A shell may have gaps between its marks, so its centre is a mean and needn't be a level. Weight in a distant band can pull a mark far out, and the centre too.", "Densities of states are of both spins, and are converged to about 5%, except beside narrow peaks and in dips. Those at the Fermi level are averaged over about 0.1 eV, so beside a steep edge they take in its tail.", "The rest of the states lies in shells that aren't named, such as most elements' outer s, or in no orbital, as between the atoms. Most metals' empty p shells aren't projected on, so their neighbours' counts and shares take in part of that weight.", "The d shell of La is wide enough to take in part of the neighbours' states, so its weight in the filled states and at the Fermi level can be too high.", "The f shell of La is empty in the free atom, so its count is mixed in from other states, and its weight in the filled states and at the Fermi level depends much on the projection."], "structure": {"cell": {"a": 4.097, "b": 7.223, "c": 9.879}, "sites": [["La", "2a", 0, 0, 0], ["Rh", "4j", 0.5, 0, 0.2618], ["Al", "2d", 0.5, 0, 0.5], ["Al", "8l", 0, 0.188, 0.3418]], "relaxed_in": "r²SCAN", "starting_structure": "a calculated one from the Alexandria database"}, "values": {"filled_shells": {"La 5d": {"electrons_per_atom": 2.1, "centre_eV": -2.24, "lower_mark_eV": -5.7, "upper_mark_eV": -0.4}, "La 4f": {"electrons_per_atom": 0.2, "centre_eV": -1.53, "lower_mark_eV": -4.2, "upper_mark_eV": -0.2}, "Rh 4d": {"electrons_per_atom": 8.5, "centre_eV": -3.06, "lower_mark_eV": -4.7, "upper_mark_eV": -1.3}, "Al 3p": {"electrons_per_atom": 2.0, "centre_eV": -3.31, "lower_mark_eV": -7.1, "upper_mark_eV": -0.6}}, "states_at_the_fermi_level_per_eV_per_atom": 0.42, "mean_states_per_eV_per_atom_in_ranges_from_the_fermi_level": {"−1.5 to 0 eV": 0.53, "−0.3 to 0 eV": 0.43, "0 to 0.3 eV": 0.37, "0 to 1.5 eV": 0.33}, "shares_at_the_fermi_level_percent": {"Al 3p": 46, "Rh 4d": 24, "La 5d": 16, "La 4f": 3, "the rest": 12}, "states_at_the_fermi_level_per_eV_per_atom_of_its_element": {"La 5d": 0.53, "La 4f": 0.099, "Rh 4d": 0.4, "Al 3p": 0.3}}, "ground_state": {"method": "r²SCAN", "program": "our DFT code", "energy_above_hull_meV_per_atom": 40, "magnetic_order": "none"}, "notes_on_the_results": {"notes": ["Within 1.5 eV of the Fermi level the density of states, per eV and atom and averaged over about 0.1 eV, is highest (0.66) at −1.00 eV. Within 1.5 eV of the Fermi level it is lowest (0.30) at +0.65 eV."]}, "run_times": {"this_property": ["Our DFT code, r²SCAN single point with density of states (8 atoms, 10×10×10 k-mesh, 18×18×18 k-mesh for the density of states): 30 s on 16 vCPUs (AMD EPYC)."]}}